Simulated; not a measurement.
{"formula": "AgRhPuO6", "space_group": "C2/c", "property": "Bader charges", "method": {"name": "r²SCAN, with Bader's analysis of the density", "program": "our DFT code", "known_error": "In our tests on over 100 crystals, our DFT code's and VASP's mean charges of an element differed by 0.01 e in the median, and by about 0.3 e at most, in perchlorates, where our DFT code's match a calculation with all the electrons."}, "notes": ["A Bader charge is not an oxidation state: in a salt it's usually smaller, and in an alloy it also counts how the atoms share the space.", "Our own script averages the atoms' charges, and gives any maximum of the density on a bond between two like atoms of a non-metal or metalloid to those atoms.", "Electrons between the atoms, as in an electride, count as an atom's unless the density has a maximum there.", "The values leave out spin–orbit coupling.", "The remaining notes are on the crystal's structure and ground state.", "A partly filled 5f shell has several states in r²SCAN, and a calculation can end in one that is up to 0.1 eV per atom above the lowest, with another gap and another ranking of the magnetic orders. An order of the 5f electrons can distort a crystal far more here than it really does: in our tests it strained a cubic one by 3.5%.", "r²SCAN puts the filled 5f levels of plutonium too high and the empty ones too low, which can close a gap, and then makes its magnetic order unreliable.", "Without a U, r²SCAN can turn an insulating oxide or halide with moments into a metal.", "r²SCAN can give a metal moments that are too large, or that the real one lacks, and can choose the wrong order."], "caution": "The crystal's structure or ground state is in some doubt; see the notes after the results.", "structure": {"cell": {"a": 5.153, "b": 9.19, "c": 9.789, "beta": 91.19}, "sites": [["Ag", "4a", 0, 0, 0], ["Rh", "4e", 0, 0.3596, 0.25], ["Pu", "4e", 0, 0.6882, 0.25], ["O", "8f", 0.1559, 0.4827, 0.862], ["O", "8f", 0.1852, 0.2012, 0.3579], ["O", "8f", 0.1861, 0.1557, 0.8656]], "relaxed_in": "r²SCAN", "starting_structure": "a calculated one from the Alexandria database"}, "values": {"mean_charges_e": {"Ag": 1.06, "Rh": 1.53, "Pu": 2.67, "O": -0.88}, "mean_basin_volumes_Å3": {"Ag": 15.6, "Rh": 11.2, "Pu": 13.4, "O": 12.6}}, "ground_state": {"method": "r²SCAN", "program": "our DFT code", "energy_above_hull_meV_per_atom": 94, "magnetic_order": "ferromagnetic", "kind_of_order_is_decided_in_this_method": false}, "notes_on_the_results": {"notes": ["The remaining notes are on the crystal's structure and ground state.", "The crystal's relaxation began in space group P-31c with 18 atoms in the primitive cell, and didn't keep that symmetry.", "The ground state's moments on plutonium are the spins alone, without the orbital moments that spin–orbit coupling brings. The real moments on plutonium, and their order, may be quite different, or they may vanish.", "The magnetic order is undecided, since the lowest states are too close to rank with confidence."]}, "run_times": {"this_property": ["Our DFT code, r²SCAN single point with Bader charges (36 atoms, 250 k-points, spin-polarised): 4.3 min on 16 vCPUs (Intel Xeon)."]}}